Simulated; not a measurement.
{"formula": "K3Mg2PaS6", "space_group": "C2/m", "property": "spin–orbit splittings at the band edges", "method": {"name": "r²SCAN with spin–orbit coupling", "program": "dft", "known_error": "In our tests on 11 semiconductors with no atom heavier than tellurium, r²SCAN's split-off energies were typically 5% under the measured ones (in Carrier and Wei, arXiv:cond-mat/0403409), while its gaps are usually too narrow, and its spin splittings have had only one test against measurement (Sakano et al., arXiv:1205.3005)."}, "notes": ["The bands, and so the gap, were made self-consistent with spin–orbit coupling, with no atom moved.", "The crystal has an inversion, which with time reversal keeps every level twofold, so no band's spins are split.", "Coordinates of k are in the reciprocal axes of the conventional cell.", "The remaining notes are on the crystal's structure and ground state.", "Few compounds of Pa have been made, so a missing competing phase is likelier than usual.", "The gap in r²SCAN is typically 20 to 30% too narrow, by our tests.", "With spin–orbit coupling a gap in r²SCAN is usually too narrow, so it needn't be nearer the real one than the gap without."], "structure": {"cell": {"a": 6.75, "b": 11.696, "c": 7.643, "beta": 107.05}, "sites": [["K", "2a", 0, 0, 0], ["K", "4g", 0, 0.3304, 0], ["Mg", "4h", 0, 0.1663, 0.5], ["Pa", "2d", 0, 0.5, 0.5], ["S", "4i", 0.2339, 0, 0.6972], ["S", "8j", 0.2316, 0.334, 0.6961]], "relaxed_in": "r²SCAN", "starting_structure": "a calculated one from the Alexandria database"}, "values": {"r²SCAN_gap_without_the_coupling_eV": 2.34, "r²SCAN_gap_with_the_coupling_eV": 2.22, "valence_top_at": "near k = (0.65, 0.02, −0.1)", "conduction_bottom_at": "zone-boundary point k = (0, 1, 0.5)", "valence_spin_splitting_meV": 0, "valence_spin_splitting_coefficient_α_eV_Å": 0, "conduction_spin_splitting_meV": 0, "conduction_spin_splitting_coefficient_α_eV_Å": 0}, "ground_state": {"method": "r²SCAN", "program": "dft", "energy_above_hull_meV_per_atom": 12, "magnetic_order": "none"}, "notes_on_the_results": {"notes": ["Without the coupling, neither edge is a threefold level that lies clear of the other bands, so no split-off energy is given."]}, "run_times": {"this_property": ["r²SCAN+SOC single point with band energies (12 atoms, 40 k-points, with a search for the band edges over many further k-points): 16 s on 16 vCPUs (Intel Xeon)."]}}